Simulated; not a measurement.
{"formula": "Cu2ScO4", "space_group": "C2/c", "property": "band gap", "method": {"name": "HSE06, without phonons or spin–orbit coupling", "program": "dft", "known_error": "In our tests on nine magnetic oxides of copper, HSE06's gap was always wider than the measured one, by 1.4 eV on average."}, "notes": ["Whether the gap is direct is judged in the zone of the magnetic cell, which is twice as large as the crystal's primitive cell and folds its bands.", "HSE06 can hold up moments and open a false gap in a compound of more than divalent copper that is really a metal.", "The remaining notes are on the crystal's structure and ground state.", "r²SCAN can choose the wrong magnetic order, or give one to a crystal that really has none."], "values": {"band_gap_eV": 1.92, "gap_type": "indirect", "least_direct_gap_eV": 1.99, "sizes_of_the_largest_moments_within_atomic_spheres_μB": {"Cu": 0.7}}, "structure": {"cell": {"a": 7.529, "b": 9.366, "c": 5.391, "beta": 133.38}, "sites": [["Cu", "4a", 0, 0, 0], ["Cu", "4c", 0.25, 0.25, 0], ["Sc", "4e", 0, 0.3735, 0.25], ["O", "8f", 0.1613, 0.1799, 0.2172], ["O", "8f", 0.1965, 0.4262, 0.0949]], "relaxed_in": "r²SCAN", "starting_structure": "a calculated one from the Materials Project"}, "ground_state": {"method": "r²SCAN", "program": "dft", "energy_above_hull_meV_per_atom": 4, "band_gap_eV": 0.46, "magnetic_order": "antiferromagnetic"}, "run_times": {"this_property": ["HSE06 single point with band energies (28 atoms, 32 k-points, bands at 5 k-points, spin-polarised): 1.9 min on 16 vCPUs (AMD EPYC)."]}}